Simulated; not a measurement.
{"film": "RhAl", "face": "RhAl(110)", "precursor": "RhCl3", "co_reactants": ["Al(CH3)3", "H2"], "about": "A calculated cycle of thermal atomic layer deposition (ALD), in growth on one face of the film itself, so it says nothing of nucleation on another material. Its values are calculated, and use a measurement only where they say so. The precursor and the process may never have been tried, and volatility wasn't calculated. * marks an adsorbed species, (g) a gas and (s) a solid. Formulas show which atoms are joined, and no multiple bonds.", "caveat": "In rev-vdW-DF2's tests of this slab with Cl, CO and an adatom, a finer k-mesh than the energies' moved an energy of adsorption by up to 0.04 eV (2.3%), a wider cell (where the site was the same) by 0.009 eV (0.5%), and more held layers by 0.06 eV (3.7%), where the percentages are of those energies' mean size.", "series": ["Thermal ALD on RhAl(110) with Al(CH3)3 and then H2, in which the metal's precursor changes", "Thermal ALD on RhAl(110) from RhCl3, in which the co-reactant changes", "Thermal ALD from RhCl3 and Al(CH3)3 and then H2, in which the film or its face changes"], "conditions": "RhCl3 at 10 Pa for 2 s, then Al(CH3)3 at 100 Pa for 10 s, then H2 at 100 Pa for 10 s, each followed by 5 s in vacuum. Single RhCl3 units are in equilibrium with larger molecules, which are taken to land as such units with no barrier. Single Al(CH3)3 units are in equilibrium with larger molecules, which are taken to land as such units with no barrier.", "method": {"slab": "The slab was cut from the crystal at rev-vdW-DF2's lattice (a = 2.990 Å), and is 6.4 Å thick, with its lowest 50% of atoms held and Al and Rh outermost. In rev-vdW-DF2 it had the lowest surface energy of 8 endings of 5 low-index faces that aren't polar, each in its smallest cell, at chemical potentials midway between those of the film's equilibria with its two neighbouring solids.", "dft": "Plane-wave PAW DFT in our DFT code. Each adsorbed fragment and each step was calculated alone on a slab about 11 to 14 Å wide. Learned potentials proposed poses and paths, and rev-vdW-DF2 gave the structures and the adsorbates' harmonic vibrations. r²SCAN+rVV10, optB88-vdW and RPBE are single points on those. optB88-vdW is close kin to rev-vdW-DF2, so their agreement shows little. RPBE has no dispersion, and can leave a molecule unbound on those structures, which acts as a false barrier to its landing, so its kinetics means little for bulky precursors.", "network": "The steps were listed by rule: the loss of each ligand, the scissions of small fragments, chosen transfers of H and of ligands, and the ways to volatile products. A step outside that list may be faster. A metal complex or silane that any of our cycles doses is taken only in the pose in which it lands, even where a step makes it on the face. Some have a form that is lower by 0.2 to about 2 eV, so such a step can be far too slow. No step here joins C* to C2*, which can matter. The co-reactant by itself runs on all this cycle's steps, which depend on the precursor's ligands, so its own deposit, and whether growth counts as self-limited, can differ greatly between cycles on one face.", "rates": "Harmonic transition-state theory, on the adsorbates' own modes less a saddle's lowest, with those under 50 cm⁻¹ raised to that, and ideal gases with their full entropy. There's no tunnelling, and equivalent paths count once. Diffusion and a molecule's landing in its adsorbed state are assumed to have no barrier. An atom joins or leaves a solid, with no barrier, as a bare adatom. On a flat face a lone one usually lies well above the solid, so the last ligand may leave more easily at a real step or island. A metal atom can also do so with one of the face's O, as at a kink, and in a further run with one halogen. Either can give etching, which may or may not be real. Where DFT's layers of a compound film's own elements, or of Al or Zn, gather into islands, atoms also pass straight between those and the solids, which can speed etching as well as growth, though a step's values are a lone adatom's. Other atoms first have to leave theirs.", "simulation": "Our own mean-field rate equations, with 15 sites a nm² and nothing fitted to measurements, ran from the clean face for up to 100 cycles. Residues can go on building up for thousands, so even a growth that isn't marked as still changing may later fall, or stop. By-products never return, one with a metal, Si or B but no C or H leaves no faster than its vapour pressure in that functional allows (where it isn't also a reactant, and the calculated solids and 100 Pa of O2 can make it up; RPBE's is often many powers of ten above the others', and can give false etching), and the face keeps its structure. In a cycle, residues stay on top and block the face, and a solid that their chemical potentials favour is only noted. The precursor was also run by itself, on the steps that all its cycles on this face share, and once more with its metal's carbides, nitrides, oxides and phosphides free to grow and one atomic layer of the film within reach. Any carbon of its own can also become graphite, with no barrier, in a third such run, and in no other. In those three its own O, and its N except on a nitride, are crowded as its other fragments are. No other solid has a surface of its own, so the model can miss the growth of an oxide that ends a real window. The cycles ended sooner only where they repeated exactly, or were very slow to integrate. Any others are marked as still changing if their deposit varied by over 5% plus 0.005 atoms a nm² in the last 30, unless they swing. A swing's mean can depend on the time steps. The metal and each calculated compound of the film's two elements can grow, with no barrier to nucleation or to mixing, though a bare metal atom reaches a compound only through its pure solid, and one atomic layer of the earlier film can react in each cycle, or in the whole of a reactant's run by itself. Many windows rest on that depth. Bare foreign adatoms that are under 1e-20 a site name no solid, unless the face also holds islands of them, or bare carbon chains.", "crowding": "A fragment's binding weakens as in DFT's layers of it, or of one with the same two or more atoms other than H, and steeply beyond the densest, which a small cell can make too sharp for a large ligand. Any other, and NH3, is raised by the layer's spreading pressure times its van der Waals footprint, and if it's volatile by at most its binding. Any attraction in DFT's layers is left out, unless single atoms gather into islands. A gas with a calculated vapour pressure counts as volatile above 1e-4 Pa, a sharp switch that can itself start or stop the growth. Only this cycle's own layers lend their curves, so another cycle on this face may crowd the same fragment differently. A molecule that may lie on top of the layer takes almost no room, so one that evaporates slowly can pile up past a layer. A metal complex's saddle is raised as its reactants are, and any other by the mean of its two sides. There are no hydrogen bonds between unlike species, so NH3 and H2O are hindered too much. In 5678 of our rev-vdW-DF2 calculations of a fragment or a saddle in a layer of another, made after this rule was chosen, the mean rise was 0.52 eV, and 0.80 eV by this rule, whose mean error was 0.50 eV (77% of the rises' mean size). 40% of those layers were of O, CO, Cl or F, and 75% on pure metals. A full layer can jam, since a step's products need their whole size in it, which can give a false lack of growth. Growth can be very sensitive to those sizes: making one residue 7% smaller cut one cycle's a hundredfold, and giving fragments that differ only in H their own sizes, in place of one, moved some onsets by over 200 K, in several functionals alike. The model also assumes that H crowds only H, that bare metal atoms crowd only each other, that a co-reactant's own O, N, halogen, Si, B, Al or Zn species crowd only each other (but for O beside a halide or oxide precursor), and that all the rest crowd each other. In DFT's layers those groups do crowd each other. The assumption stands in for a real layer's defects and for reactions on top of it, so the groups' amounts can add up to more than a real face holds. One further run has a single group."}, "checks_against_measurements": ["This model missed our pass mark against published processes (70% of each outcome right, and temperatures within 50 K, better than guessing their median and 75% in order). So did an earlier version, whose cases guided its changes. It ran at its own doses, on flat faces, and is fitted to no case, but wasn't built blind to any. Growth counted, self-limited or not, at any temperature that the paper tried, unless one foreign solid stayed favoured. The figures are rev-vdW-DF2's. Its new cases are too few for a pass. Of 6 processes that grew the metal, it grew it in 3, but all of those are just old cases with one more dose. In 6 that grew an oxide or a nitride, it grew no metal, but nothing else either. For 7 precursors, its temperatures of decomposition were a mean 219 K from the published ones (42% of the absolute temperature; +162 K with its sign), or 120 K (23%; +40 K) if their carbon can become graphite, against 85 K for guessing their median. Many of the published ones are only upper bounds, and one is disputed. On the old cases, which are no test of the changes, it grew the metal in 19 of the 24 that did (RPBE in 4, and rev-vdW-DF2 in 2 if every adsorbate crowds every other), and wrongly in 3 of the 11 that didn't. It was off by 78 K (16%; +58 K) in 18 lowest reported temperatures of growth, against 47 K for guessing, and by 267 K (50%; +255 K) in 8 of decomposition, or 126 K (24%; +37 K) with graphite, against 86 K. Temperatures outside 50 to 650 °C count as those ends, and without graphite 9 of the 15 precursors didn't decompose below 650 °C. Most of the processes that grew the metal burn the ligands of Ru, Rh or Ir, and none confirms the model's growth from a chloride, or of a silicide or an aluminide.", "Against the tabulated enthalpies of 26 whole reactions of 12 precursors (halides, carbonyls and RuO₄), for each molecule of precursor, the mean absolute error was 1.57 eV (47% of the mean size) in rev-vdW-DF2, 1.59 (47%) in r²SCAN+rVV10, 1.94 (57%) in optB88-vdW and 1.76 (52%) in RPBE. Every one was too far uphill in every method, so the methods' spread doesn't show this error. VASP repeated three of them in all but RPBE, and was a further 0.05 to 0.36 eV uphill (2% to 13% of the error). In rev-vdW-DF2, 93 differences between them of over 0.3 eV (5.1 on average) were 15% off, and 95% had the right sign. So rev-vdW-DF2 missed our pass mark (0.5 eV and 15%). For 3 that burn two precursors' ligands, the mean absolute error was 5.53 eV (8.9% of the mean size) in rev-vdW-DF2, 4.46 (7.1%) in r²SCAN+rVV10, 5.67 (9.1%) in optB88-vdW and 4.88 (7.8%) in RPBE. So rev-vdW-DF2 missed our pass mark (the same).", "Against 15 barriers of small molecules on Ru, Rh, Ir and NiAl, derived from measurements (three are those of functionals that match molecular beams, one of them RPBE), the mean absolute error was 0.41 eV (46% of the mean size) in rev-vdW-DF2, 0.50 (55%) in r²SCAN+rVV10, 0.35 (39%) in optB88-vdW and 0.16 (18%) in RPBE. On average rev-vdW-DF2 put the 7 from the gas 0.56 eV (77%) too low, the 5 splittings on the surface 0.29 eV (31%) too low and the 3 recombinations 0.28 eV (22%) too high. In rev-vdW-DF2, 29 differences between them of over 0.2 eV (0.87 on average) were 58% off, and 86% had the right sign. So rev-vdW-DF2 missed our pass mark (0.2 eV and 25%, with differences under 50% off and 85% right in sign). RPBE met it. Trends between faces are barely tested. No measured case had a halogen, a precursor or a large ligand, or was on Mo or a silicide.", "Against 9 binding energies of H, O and small molecules on Ru, Rh and Ir, derived from measurements, the mean absolute error was 0.33 eV (29% of the mean size) in rev-vdW-DF2, 0.49 (43%) in r²SCAN+rVV10, 0.33 (29%) in optB88-vdW and 0.29 (25%) in RPBE. In rev-vdW-DF2, all of them were too strong. RPBE's error is mostly that of NH₃ and two alkanes, which it binds too weakly or not at all. In rev-vdW-DF2, 7 differences between them of over 0.2 eV (0.61 on average) were 25% off, and 100% had the right sign. So rev-vdW-DF2 missed our pass mark (0.2 eV and 25%, with differences under 50% off and 85% right in sign). Trends between faces are barely tested. No measured case had a halogen, a precursor or a large ligand, or was on Mo or a compound."], "this_network": {"fragments": 46, "steps": {"with a saddle": 65, "with no saddle on their lowest proposed path": 4, "with an estimated top": 4, "dropped, since a fragment of theirs falls apart by itself": 1}, "layers": 11}, "how_steps_are_given": "Each functional's list is the reaction energy and the barrier (electronic, in eV), and log10 of the rate constant per second at 200, 300 and 400 °C. All are for the bare face, and count from reactants that lie apart, so crowding changes them. A rate is the constant times each reactant's coverage, and a landing's is for one site at its dose's pressure. The bonds and the prefactor are rev-vdW-DF2's, and the prefactor goes with the electronic barrier at 300 °C. The lists of fastest steps rank only scissions, chosen transfers and desorption, and not additions or most other reverse steps, which may be faster.", "cycle": {"simulation": "rev-vdW-DF2's at 200 °C", "outcome": "self-limited growth", "its mean cycle's balance for each Rh atom, to two figures, without traces but with side reactions, which an endless supply of gas can make huge": "2.9 Al(CH3)3(g) + 0.5 [RhCl3]2(g) → RhAl(s) + 1.2 Al(CH3)2Cl(g) + 0.62 Al(CH3)Cl2(g) + 0.062 AlCl3(g) + 0.98 C2H4(g) + 0.57 C2H2(g) + 0.17 Cl2(g) + 0.84 H2(g) + 2.5 CH4(g) + 0.082 HCl(g)", "route": "One closed route along that cycle's net flows, for one unit of RhAl. Others run beside it, so its net reaction needn't be the balance.", "net": {"reaction": "4 Al(CH3)3(g) + 1/2 [RhCl3]2(g) + 3 H2(g) → RhAl(s) + 3 Al(CH3)2Cl(g) + 6 CH4(g)", "electronic energy, and free energy at 200, 300 and 400 °C with each gas at 1 bar, in eV": {"rev-vdW-DF2": [-11.44, -11.3, -11.38, -11.43], "r²SCAN+rVV10": [-11.98, -11.84, -11.92, -11.97], "optB88-vdW": [-11.15, -11.01, -11.09, -11.14], "RPBE": [-11.39, -11.25, -11.33, -11.38]}, "agreement": "The functionals agree on the sign at 300 °C, where they differ by up to 0.83 eV, or 7% of its mean size.", "by_other_methods": {"about": "Enthalpy at 298 K, partly from measurement. The gases and the solid's free atoms are in each method, in Gaussians, with rev-vdW-DF2's vibrations. The atoms condense by their elements' measured enthalpies of sublimation (CRC Handbook, 2000), and a compound forms from its elements in rev-vdW-DF2. It has no spin–orbit coupling, whose lowering of a heavy atom would put deposition further downhill. No rate or simulation uses it. Against the tabulated enthalpies of 12 reductions of gaseous halides and oxides by H₂, the mean absolute error was 0.46 eV (20% of the mean size) in ωB97M-V, 0.55 (23%) in ωB97M(2) and 0.35 (15%) in CCSD(T). So ωB97M-V missed our pass mark (0.5 eV and 15%). On the 26 reactions by which the slabs' methods were checked, the mean absolute error was 0.72 eV (21% of the mean size) in ωB97M-V, 0.85 (25%) in ωB97M(2) and 0.32 (9.4%) in CCSD(T). On the 3 that burn ligands, the mean absolute error was 1.68 eV (2.7% of the mean size) in ωB97M-V, 1.68 (2.7%) in ωB97M(2) and 0.32 (2.1%) in CCSD(T) (on the 1 that gave a value). No scored case had Rh or Ir.", "enthalpy_at_25_°C_eV": {"CCSD(T)": -11.8, "ωB97M-V": -11.74, "ωB97M(2)": -11.54}}}, "doses": [{"dose": "RhCl3", "sum": "1/2 [RhCl3]2(g) + Al* → Rh(s) + AlCl3*", "steps": [{"step": "[RhCl3]2(g) → 2 RhCl3*", "times": "1/2", "rev-vdW-DF2": [-7.37, 0.0, 3.6, 3.5, 3.3], "r²SCAN+rVV10": [-7.99, 0.0, 3.6, 3.5, 3.4], "optB88-vdW": [-7.3, 0.0, 3.6, 3.5, 3.3], "RPBE": [-4.77, 0.0, 2.7, 0.6, -0.9]}, {"step": "RhCl3* → RhCl2* + Cl*, with no saddle by assumption", "note": "Many starts of RhCl3* fell apart as they relaxed on the learned potential PET-MAD, so the simulation lets it split and rejoin with no saddle, beside any path that has one. DFT didn't test that.", "reaction_energy_eV": {"rev-vdW-DF2": -0.93, "r²SCAN+rVV10": -0.91, "optB88-vdW": -0.92, "RPBE": -0.97}}, {"step": "RhCl2* → RhCl* + Cl*", "rev-vdW-DF2": [0.22, 0.35, 9.3, 10.0, 10.4], "r²SCAN+rVV10": [0.18, 0.36, 9.3, 9.9, 10.4], "optB88-vdW": [0.2, 0.33, 9.6, 10.2, 10.6], "RPBE": [0.19, 0.33, 9.6, 10.2, 10.6], "bonds_at_the_saddle": "Rh–Cl 2.99 Å", "log10_prefactor": 13.1}, {"step": "RhCl* → Rh* + Cl*", "rev-vdW-DF2": [-0.08, 0.11, 11.4, 11.6, 11.8], "r²SCAN+rVV10": [-0.1, 0.11, 11.5, 11.7, 11.8], "optB88-vdW": [-0.09, 0.1, 11.5, 11.7, 11.8], "RPBE": [-0.07, 0.12, 11.4, 11.6, 11.7], "bonds_at_the_saddle": "Rh–Cl 2.81 Å", "log10_prefactor": 12.6}, {"step": "Al* + Cl* → AlCl*", "rev-vdW-DF2": [-0.78, 0.17, 11.1, 11.4, 11.6], "r²SCAN+rVV10": [-0.82, 0.23, 10.4, 10.8, 11.1], "optB88-vdW": [-0.82, 0.14, 11.3, 11.6, 11.8], "RPBE": [-1.17, 0.11, 11.7, 11.9, 12.0], "bonds_at_the_saddle": "Al–Cl 2.81 Å", "log10_prefactor": 12.9}, {"step": "AlCl* + Cl* → AlCl2*", "rev-vdW-DF2": [0.09, 0.22, 10.5, 10.9, 11.2], "r²SCAN+rVV10": [0.19, 0.27, 9.9, 10.4, 10.8], "optB88-vdW": [0.02, 0.18, 10.9, 11.2, 11.4], "RPBE": [-0.03, 0.18, 10.9, 11.2, 11.5], "bonds_at_the_saddle": "Al–Cl 2.70 Å", "log10_prefactor": 12.8}, {"step": "AlCl2* + Cl* → AlCl3*, with no saddle by assumption", "note": "Many starts of AlCl3* fell apart as they relaxed on the learned potential PET-MAD, so the simulation lets it split and rejoin with no saddle, beside any path that has one. DFT didn't test that.", "reaction_energy_eV": {"rev-vdW-DF2": 0.16, "r²SCAN+rVV10": 0.18, "optB88-vdW": 0.12, "RPBE": 0.13}}, {"step": "Rh* → Rh(s)", "reaction_energy_eV": {"rev-vdW-DF2": -1.04, "r²SCAN+rVV10": -1.07, "optB88-vdW": -0.93, "RPBE": -0.76}}]}, {"dose": "Al(CH3)3", "sum": "4 Al(CH3)3(g) + AlCl3* + 4 H* → 3 Al(CH3)2Cl(g) + 2 Al(CH3)* + 4 CH4(g)", "steps": [{"step": "Al(CH3)3(g) → Al(CH3)3*", "times": "4", "rev-vdW-DF2": [-1.47, 0.0, 5.0, 4.9, 4.9], "r²SCAN+rVV10": [-1.67, 0.0, 5.0, 4.9, 4.9], "optB88-vdW": [-1.43, 0.0, 5.0, 4.9, 4.9], "RPBE": [-0.42, 0.0, 3.9, 3.4, 3.0]}, {"step": "Al(CH3)3* → Al(CH3)2* + CH3*", "times": "4", "rev-vdW-DF2": [-0.13, 0.0, 13.0, 13.1, 13.1], "r²SCAN+rVV10": [-0.29, 0.0, 13.0, 13.1, 13.1], "optB88-vdW": [-0.01, 0.03, 12.8, 12.8, 12.8], "RPBE": [-0.05, 0.02, 12.9, 12.9, 12.9], "bonds_at_the_saddle": "Al–C 3.10 Å", "log10_prefactor": 13.1}, {"step": "AlCl3* → AlCl2* + Cl*, with no saddle by assumption", "note": "Many starts of AlCl3* fell apart as they relaxed on the learned potential PET-MAD, so the simulation lets it split and rejoin with no saddle, beside any path that has one. DFT didn't test that.", "reaction_energy_eV": {"rev-vdW-DF2": -0.16, "r²SCAN+rVV10": -0.18, "optB88-vdW": -0.12, "RPBE": -0.13}}, {"step": "Al(CH3)2* → Al(CH3)* + CH3*", "rev-vdW-DF2": [-0.3, 10.3, 10.7, 11.0], "r²SCAN+rVV10": [-0.35, 0.29, 9.8, 10.3, 10.7], "optB88-vdW": [0.2, 10.8, 11.2, 11.4], "RPBE": [-0.24, 10.3, 10.7, 11.0], "bonds_at_the_saddle": "Al–C 2.70 Å", "log10_prefactor": 12.9}, {"step": "AlCl2* + CH3* → Al(CH3)Cl2*", "rev-vdW-DF2": [-0.06, 0.21, 9.8, 10.3, 10.6], "r²SCAN+rVV10": [-0.04, 9.3, 9.8, 10.2], "optB88-vdW": [-0.12, 0.18, 10.1, 10.5, 10.8], "RPBE": [-0.04, 0.22, 9.7, 10.1, 10.4], "bonds_at_the_saddle": "Al–C 2.54 Å", "log10_prefactor": 12.1}, {"step": "Al(CH3)Cl2* → Al(CH3)Cl* + Cl*", "note": "Its lowest proposed path had no saddle. Any further barrier is the height of a pose on that path over the lowest one.", "rev-vdW-DF2": [-0.07, 0.01, 13.0, 13.1, 13.1], "r²SCAN+rVV10": [-0.06, 0.0, 13.0, 13.1, 13.1], "optB88-vdW": [-0.06, 0.03, 13.0, 13.1, 13.1], "RPBE": [-0.1, 0.04, 13.0, 13.1, 13.1], "log10_prefactor": 13.2}, {"step": "Al(CH3)Cl* → Al(CH3)* + Cl*", "rev-vdW-DF2": [-0.06, 0.08, 11.8, 11.9, 12.0], "r²SCAN+rVV10": [-0.17, 0.03, 12.3, 12.4, 12.4], "optB88-vdW": [0.01, 0.11, 11.5, 11.7, 11.8], "RPBE": [0.04, 0.14, 11.1, 11.3, 11.5], "bonds_at_the_saddle": "Al–Cl 2.71 Å", "log10_prefactor": 12.6}, {"step": "Al(CH3)2* + Cl* → Al(CH3)2Cl*", "times": "3", "rev-vdW-DF2": [-0.08, 0.01, 12.2, 12.2, 12.2], "r²SCAN+rVV10": [0.01, 0.04, 11.8, 11.9, 12.0], "optB88-vdW": [-0.14, 0.0, 12.5, 12.5, 12.5], "RPBE": [-0.13, 0.02, 12.1, 12.1, 12.1], "bonds_at_the_saddle": "Al–Cl 2.86 Å", "log10_prefactor": 12.3}, {"step": "Al(CH3)2Cl* → Al(CH3)2Cl(g)", "times": "3", "rev-vdW-DF2": [1.62, 1.62, 1.6, 4.5, 6.4], "r²SCAN+rVV10": [1.86, 1.86, -0.9, 2.4, 4.7], "optB88-vdW": [1.57, 1.57, 2.2, 5.0, 6.8], "RPBE": [0.56, 0.56, 13.0, 13.1, 13.1], "log10_prefactor": 18.7}, {"step": "CH3* + H* → CH4*", "times": "4", "rev-vdW-DF2": [-0.16, 0.65, 6.6, 7.9, 8.8], "r²SCAN+rVV10": [0.01, 0.78, 5.1, 6.7, 7.8], "optB88-vdW": [-0.31, 0.62, 6.9, 8.2, 9.1], "RPBE": [-0.58, 0.51, 8.0, 9.1, 9.8], "bonds_at_the_saddle": "C–H 1.60 Å", "log10_prefactor": 13.6}, {"step": "CH4* → CH4(g)", "times": "4", "rev-vdW-DF2": [0.12, 0.12, 11.4, 11.4, 11.4], "r²SCAN+rVV10": [0.15, 0.15, 11.1, 11.2, 11.2], "optB88-vdW": [0.16, 0.16, 11.0, 11.1, 11.1], "RPBE": [-0.07, 0.0, 13.0, 13.1, 12.8], "log10_prefactor": 12.5}]}, {"dose": "H2", "sum": "Rh(s) + 2 Al(CH3)* + 3 H2(g) → RhAl(s) + Al* + 2 CH4(g) + 4 H*", "steps": [{"step": "H2(g) → H2*", "times": "3", "rev-vdW-DF2": [-0.52, 0.0, 5.8, 5.7, 5.7], "r²SCAN+rVV10": [-0.71, 0.0, 5.8, 5.7, 5.7], "optB88-vdW": [-0.41, 0.0, 5.8, 5.7, 5.7], "RPBE": [-0.3, 0.0, 5.8, 5.7, 5.7]}, {"step": "H2* → 2 H*", "times": "3", "rev-vdW-DF2": [-0.47, 0.01, 13.0, 13.1, 13.1], "r²SCAN+rVV10": [-0.49, 0.0, 13.0, 13.1, 13.1], "optB88-vdW": [-0.45, 0.03, 13.0, 13.1, 13.1], "RPBE": [-0.43, 0.02, 13.0, 13.1, 13.1], "bonds_at_the_saddle": "H–H 1.18 Å", "log10_prefactor": 13.2}, {"step": "Al(CH3)* + H* → AlH(CH3)*", "times": "2", "rev-vdW-DF2": [0.08, 0.11, 11.9, 12.2, 12.4], "r²SCAN+rVV10": [0.06, 0.1, 12.2, 12.4, 12.6], "optB88-vdW": [0.07, 0.1, 12.1, 12.4, 12.6], "RPBE": [0.06, 0.09, 12.2, 12.4, 12.6], "bonds_at_the_saddle": "Al–H 2.54 Å", "log10_prefactor": 13.2}, {"step": "AlH(CH3)* + H* → AlH2(CH3)*", "times": "2", "rev-vdW-DF2": [0.13, 0.15, 12.0, 12.3, 12.5], "r²SCAN+rVV10": [0.11, 0.14, 12.2, 12.4, 12.6], "optB88-vdW": [0.12, 0.15, 12.0, 12.3, 12.5], "RPBE": [0.11, 0.13, 12.2, 12.4, 12.6], "bonds_at_the_saddle": "Al–H 2.45 Å", "log10_prefactor": 13.6}, {"step": "AlH2(CH3)* → AlH2* + CH3*", "times": "2", "rev-vdW-DF2": [0.78, 1.17, -1.0, 1.1, 2.7], "r²SCAN+rVV10": [0.81, 1.27, -2.0, 0.3, 2.0], "optB88-vdW": [0.79, 1.11, -0.3, 1.7, 3.1], "RPBE": [1.04, 1.41, -3.5, -0.9, 0.9], "bonds_at_the_saddle": "Al–C 2.60 Å", "log10_prefactor": 11.5}, {"step": "AlH2* → AlH* + H*", "times": "2", "rev-vdW-DF2": [-0.07, 0.04, 13.0, 13.1, 13.1], "r²SCAN+rVV10": [-0.04, 0.05, 13.0, 13.0, 13.1], "optB88-vdW": [-0.05, 0.05, 13.0, 13.0, 13.1], "RPBE": [-0.04, 0.05, 13.0, 13.0, 13.1], "bonds_at_the_saddle": "Al–H 2.56 Å", "log10_prefactor": 13.4}, {"step": "AlH* → Al* + H*", "times": "2", "rev-vdW-DF2": [-0.04, 0.34, 9.8, 10.4, 10.8], "r²SCAN+rVV10": [-0.04, 0.37, 9.5, 10.2, 10.6], "optB88-vdW": [0.04, 0.42, 8.9, 9.7, 10.2], "RPBE": [0.12, 0.48, 8.3, 9.2, 9.8], "bonds_at_the_saddle": "Al–H 2.19 Å", "log10_prefactor": 13.4}, {"step": "CH3* + H* → CH4*", "times": "2", "values": "as above"}, {"step": "CH4* → CH4(g)", "times": "2", "values": "as above"}, {"step": "Rh(s) + Al* → RhAl(s)", "reaction_energy_eV": {"rev-vdW-DF2": -1.54, "r²SCAN+rVV10": -1.76, "optB88-vdW": -1.51, "RPBE": -1.76}}]}]}, "competing_reactions": {"fastest_steps_of_each_reactant_and_ligand": {"RhCl3*": [{"step": "RhCl3* + Al* → RhCl2* + AlCl*", "note": "Its lowest proposed path had no saddle. Any further barrier is the height of a pose on that path over the lowest one.", "rev-vdW-DF2": [-1.7, 0.0, 13.0, 13.1, 13.1], "r²SCAN+rVV10": [-1.72, 0.0, 13.0, 13.1, 13.1], "optB88-vdW": [-1.74, 0.0, 13.0, 13.1, 13.1], "RPBE": [-2.14, 0.0, 13.0, 13.1, 13.1], "log10_prefactor": 13.1}, {"step": "RhCl3* → RhCl2* + Cl*", "rev-vdW-DF2": [-0.93, 0.08, 11.8, 11.9, 12.0], "r²SCAN+rVV10": [-0.91, 0.24, 10.1, 10.5, 10.8], "optB88-vdW": [-0.92, 0.06, 12.0, 12.1, 12.2], "RPBE": [-0.97, 0.05, 12.1, 12.2, 12.2], "bonds_at_the_saddle": "Rh–Cl 3.06 Å", "log10_prefactor": 12.6}, {"step": "RhCl3* + Al(CH3)2* → Al(CH3)2Cl* + RhCl2*", "note": "Its lowest proposed path had no saddle. Any further barrier is the height of a pose on that path over the lowest one.", "rev-vdW-DF2": [-1.01, 0.03, 11.5, 11.6, 11.7], "r²SCAN+rVV10": [-0.9, 0.07, 11.1, 11.2, 11.3], "optB88-vdW": [-1.06, 0.03, 11.6, 11.6, 11.7], "RPBE": [-1.1, 0.24, 9.3, 9.7, 10.1], "log10_prefactor": 11.9}, {"step": "RhCl3* → RhCl3(g)", "rev-vdW-DF2": [4.64, 4.64, -30.7, -22.3, -16.4], "r²SCAN+rVV10": [4.97, 4.97, -34.2, -25.2, -18.9], "optB88-vdW": [4.6, 4.6, -30.3, -21.9, -16.1], "RPBE": [3.01, 3.01, -13.3, -7.9, -4.2], "log10_prefactor": 18.5}], "Al(CH3)3*": [{"step": "Al(CH3)3* → Al(CH3)2* + CH3*", "values": "as above"}, {"step": "Al(CH3)3* + RhCl3* → Al(CH3)3Cl* + RhCl2*", "note": "In DFT further bonds parted beyond its top.", "rev-vdW-DF2": [-0.42, 9.3, 9.7, 10.0], "r²SCAN+rVV10": [-0.41, 0.21, 9.7, 10.0, 10.3], "optB88-vdW": [-0.43, 0.26, 9.2, 9.6, 9.9], "RPBE": [-0.41, 0.37, 8.0, 8.6, 9.1], "bonds_at_the_saddle": "Rh–Cl 2.32 Å, Al–Cl 5.91 Å", "log10_prefactor": 11.9}, {"step": "Al(CH3)3* → Al(CH3)3(g)", "rev-vdW-DF2": [1.47, 1.47, 2.9, 5.4, 7.2], "r²SCAN+rVV10": [1.67, 1.67, 0.7, 3.7, 5.7], "optB88-vdW": [1.43, 1.43, 3.3, 5.8, 7.5], "RPBE": [0.42, 0.42, 13.0, 13.1, 13.1], "log10_prefactor": 18.3}], "H2*": [{"step": "H2* → 2 H*", "values": "as above"}, {"step": "H2* → H2(g)", "rev-vdW-DF2": [0.52, 0.52, 9.4, 10.3, 10.9], "r²SCAN+rVV10": [0.71, 0.71, 7.3, 8.5, 9.4], "optB88-vdW": [0.41, 0.41, 10.5, 11.2, 11.6], "RPBE": [0.3, 0.3, 11.7, 12.1, 12.5], "log10_prefactor": 14.8}, {"step": "H2* + Cl* → HCl* + H*", "rev-vdW-DF2": [1.04, -0.2, 2.1, 3.8], "r²SCAN+rVV10": [1.28, 1.51, -2.3, 0.4, 2.3], "optB88-vdW": [1.0, 1.3, 0.0, 2.3, 3.9], "RPBE": [0.75, 1.22, 0.8, 3.0, 4.5], "bonds_at_the_saddle": "H–H 1.25 Å, H–Cl 1.46 Å", "log10_prefactor": 13.7}], "CH3*": [{"step": "CH3* → CH2* + H*", "rev-vdW-DF2": [0.26, 0.64, 7.1, 8.1, 8.9], "r²SCAN+rVV10": [0.29, 0.7, 6.5, 7.6, 8.4], "optB88-vdW": [0.32, 0.71, 6.4, 7.5, 8.4], "RPBE": [0.34, 0.7, 6.5, 7.7, 8.5], "bonds_at_the_saddle": "C–H 1.73 Å", "log10_prefactor": 13.8}, {"step": "CH3* → CH3(g)", "rev-vdW-DF2": [1.93, 1.93, -3.2, 0.2, 2.5], "r²SCAN+rVV10": [1.9, 1.9, -2.9, 0.4, 2.7], "optB88-vdW": [1.83, 1.83, -2.2, 1.0, 3.3], "RPBE": [1.36, 1.36, 2.9, 5.2, 6.8], "log10_prefactor": 17.1}]}, "the_precursor_alone": {"about": "One dose and purge of the precursor on the clean face at 400 °C, in rev-vdW-DF2's simulation.", "gases_given_off_less_taken_up_per_nm2": {"Cl2(g)": 7500, "[RhCl3]2(g)": -2000, "RhCl3(g)": -1000, "AlCl3(g)": 7.5, "Cl(g)": 0.049}, "left_on_each_nm2": {"Cl*": 7.9, "Rh*": 0.53}, "doubt": "For its gases to leave at 400 °C, the model's crowding has to weaken their binding: Cl2's by at least 2.0 eV. On a real face they may stay, or react in another way.", "one_of_its_routes": "[RhCl3]2(g) → 2 Rh(s) + 3 Cl2(g)", "steps": [{"step": "[RhCl3]2(g) → 2 RhCl3*", "values": "as above"}, {"step": "RhCl3* → RhCl2* + Cl*, with no saddle by assumption", "times": "2", "values": "as above"}, {"step": "RhCl2* → RhCl* + Cl*", "times": "2", "values": "as above"}, {"step": "RhCl* → Rh* + Cl*", "times": "2", "values": "as above"}, {"step": "2 Cl* → Cl2(g)", "times": "3", "note": "No minimum was found for Cl2*, whose pieces stand for it.", "rev-vdW-DF2": [4.26, 4.26, -29.3, -21.6, -16.1], "r²SCAN+rVV10": [4.77, 4.77, -34.7, -26.0, -19.9], "optB88-vdW": [4.27, 4.27, -29.4, -21.6, -16.2], "RPBE": [3.41, 3.41, -20.3, -14.1, -9.8], "log10_prefactor": 15.9}, {"step": "Rh* → Rh(s)", "times": "2", "values": "as above"}]}, "by_thermodynamics": {"about": "Each reactant's most favourable overall reaction by itself or with the film, whatever its rate, among the calculated solids and this network's gases, by rev-vdW-DF2's free energy at 300 °C.", "RhCl3": {"reaction": "2 RhAl(s) + [RhCl3]2(g) → 2 AlCl3(s) + 4 Rh(s)", "electronic energy, and free energy at 200, 300 and 400 °C with each gas at 1 bar, in eV": {"rev-vdW-DF2": [-7.65, -6.23, -5.95, -5.68], "r²SCAN+rVV10": [-7.71, -6.3, -6.02, -5.75], "optB88-vdW": [-8.08, -6.66, -6.38, -6.11], "RPBE": [-4.9, -3.49, -3.21, -2.94]}, "agreement": "The functionals agree on the sign at 300 °C, where they differ by up to 3.17 eV, or 59% of its mean size."}, "Al(CH3)3": {"reaction": "Al(CH3)3(g) → 1/4 Al4C3(s) + 9/4 CH4(g)", "electronic energy, and free energy at 200, 300 and 400 °C with each gas at 1 bar, in eV": {"rev-vdW-DF2": [-1.58, -1.92, -1.98, -2.05], "r²SCAN+rVV10": [-1.71, -2.04, -2.11, -2.17], "optB88-vdW": [-1.54, -1.87, -1.94, -2.01], "RPBE": [-1.28, -1.62, -1.69, -1.75]}, "agreement": "The functionals agree on the sign at 300 °C, where they differ by up to 0.42 eV, or 22% of its mean size."}, "H2": "none"}, "decomposition_in_the_gas": {"method": "Single points in Gaussian bases in our DFT code, on PBE0-D3(BJ) structures, for the single steps that a search with the learned potential OrbMol-v2 found likeliest. Saddles have transition-state theory's rates, and bonds that break without one a ceiling, from rejoining at every collision. The rates are for 10 Pa of the vapour in 100 Pa of N2, and are forward ones alone, so less is lost where the products rejoin. Surfaces, chains and routes of several steps aren't counted, and can be far faster. Against 5 measured rates of silanes' and aluminium alkyls' eliminations at high pressure, the rates were off by a mean factor of 18.1 in ωB97M-V, 19.8 in PBE0-D3(BJ) and 86.0 in r²SCAN-D4. As free-energy barriers, in ωB97M-V, 8 differences between them of over 0.2 eV (0.68 on average) were 29% off, and 100% had the right sign. So ωB97M-V missed our pass mark (tenfold, with differences under 50% off and 85% right in sign). No transition metal's rate was checked, nor the slowing at low pressure. These rates aren't in the simulation.", "RhCl3": {"fastest_at_400_°C": "RhCl3 → RhCl2 + Cl", "doubts": ["These are the rates of the route through single RhCl3 alone, and neither the vapour's rate nor a ceiling on it: at 300 °C it's mostly oligomers, which may decompose far faster by themselves.", "Some of these results are doubtful; see the notes after them."], "log10 of the calculated channels' forward rate per second at 200, 300 and 400 °C": {"ωB97M-V": [-12.2, -7.0, -3.5], "PBE0-D3(BJ)": [-12.3, -7.2, -3.6], "r²SCAN-D4": [-15.4, -9.7, -5.8], "ωB97M(2)": [-15.4, -9.7, -5.7], "CCSD(T)": [-13.5, -8.1, -4.4]}, "notes_on_the_results": {"doubts": ["The splitting of Rh2Cl6 isn't counted as decomposition. In ωB97M-V, under 0.1% of the formula units in 10 Pa are single RhCl3 at 100 °C, and 17.1% at 400 °C. The total lacks their reactions with each other, and the oligomers' own channels.", "The fastest channel, RhCl3 → RhCl2 + Cl, needs a change of spin, so its real rate may be lower by many powers of ten."]}}, "Al(CH3)3": {"fastest_at_400_°C": "Al(CH3)3 → Al(CH3)2 + CH3", "log10 of a ceiling on the calculated channels' forward rate per second at 200, 300 and 400 °C": {"ωB97M-V": [-21.6, -14.8, -9.9], "PBE0-D3(BJ)": [-18.9, -12.6, -8.1], "r²SCAN-D4": [-17.6, -11.4, -7.1], "ωB97M(2)": [-21.1, -14.3, -9.6], "CCSD(T)": [-20.3, -13.7, -9.0]}}, "H2": {"fastest_at_400_°C": "H2 → 2 H", "log10 of a ceiling on the calculated channels' forward rate per second at 200, 300 and 400 °C": {"ωB97M-V": [-39.8, -31.6, -25.8], "PBE0-D3(BJ)": [-38.0, -30.1, -24.5], "r²SCAN-D4": [-39.4, -31.3, -25.6], "ωB97M(2)": [-39.8, -31.6, -25.8], "CCSD(T)": [-40.2, -31.9, -26.1]}}}}, "simulated_growth": {"about": "Simulated every 25 °C. Growth is the metal's atoms a nm² in the last cycle, and counts from 0.15. It's unlimited, as in chemical vapour deposition, if it's over 30 or if a dose of the precursor by itself still deposits over a quarter as much after 200 to 1,900 s of it, on the shared steps, which lack any traps or routes that this cycle's add. That deposit may then still be changing, by tenfold or more. What one reactant deposits otherwise is named at about that share, and etching is a net loss of the metal. Such rates assume an endless supply of gas. Self-limited growth needn't be saturated, since the cycle may clear the residues that stop a reactant by itself. A window is where growth is self-limited, the metal's share of the deposit is within 9 at.% of the film's, the precursor doesn't go on depositing with its residues, and no foreign solid is named. One is named only if it's favoured at the end of every dose (in unlimited growth, of the precursor's), among the elements and the incomplete set of compounds, nearly all binary, that were calculated. The face also has to hold over one atom a nm² of each of its foreign elements, even if only in whole ligands, so a solid may be favoured within a window too. Of several, the one that gains most for each of its atoms is named, though another may be more stable. Where the cycles swing, and no solid passes that test in all of them, one that passes it in over half of them is named. All four functionals put every checked deposition from a halide, a carbonyl or RuO4 too far uphill, by about half of its enthalpy's mean size, so a lack of growth, or etching, may be false even where they agree.", "doubt": "Any metal from the precursor by itself grows at this compound face's rates, though it would soon cover the face, so such growth may be false. In rev-vdW-DF2, if it is as volatile as RhI3, RhCl3's dose is over 10,000 times its vapour pressure at 50 to 575 °C, so it would probably just condense there. The model doesn't let it, so any growth there may be false. Near or below the simulated amounts of Cl*, DFT's layers rebuild the face or react, so their saturation is unsure, and a real face may go on reacting.", "rev-vdW-DF2": {"outcomes": {"50 °C": "no growth of RhAl", "75 to 175 °C": "self-limited growth, off the film's composition", "225 to 250 °C": "unlimited growth", "275 to 450 °C": "unlimited growth, off the film's composition", "475 to 650 °C": "unlimited growth"}, "°C": [100, 150, 200, 250, 300, 350, 400], "Rh in a cycle": [8.2, 8.8, 6.7, 17, 150, 1000, 5000], "Al in a cycle": [0, 0.27, 6.7, 14, 37, 250, 1800], "Rh from the precursor alone": [0.079, 0.93, 15, 150, 1000, 5000], "atoms from Al(CH3)3 alone, in one dose after a long exposure of the clean face": [0, 0, 0, 0.086, 0.56, 3.0, 13], "where_the_layer_swings_from_cycle_to_cycle_so_that_the_last_ones'_mean_is_given": "200 °C", "at_50_°C_where_the_cycles_give_no_growth": {"left_on_each_nm2": {"RhCl2*": 3.5, "Al(CH3)Cl*": 1.2, "H*": 0.95, "Al(CH3)*": 0.94}, "most_limiting_step": "RhCl2* → RhCl* + Cl*, in the dose and purge of H2. Its barrier on the bare face is 0.35 eV. Made ten times faster both ways, it raises the growth a few cycles later from 5.4e-06 to 6.3e-05, the most of 17 tried that pile up no residue. Over the last 20 of 200 more cycles the mean growth is 0.00015 with that haste, and 4.3e-06 without."}}, "r²SCAN+rVV10": {"outcomes": {"50 to 75 °C": "no growth of RhAl", "100 to 200 °C": "self-limited growth, off the film's composition", "300 to 650 °C": "unlimited growth"}, "°C": [100, 150, 200, 250, 300, 350, 400], "Rh in a cycle": [8.0, 8.6, 8.7, 9.9, 15, 53, 280], "Al in a cycle": [0, 0.027, 1.3, 10, 16, 66, 290], "Rh from the precursor alone": [0, 0.019, 0.38, 4.6, 42, 260], "atoms from Al(CH3)3 alone, in one dose after a long exposure of the clean face": [0, 0, 0, 0.025, 0.18, 1.3, 5.9], "at_75_°C_where_the_cycles_give_no_growth": {"left_on_each_nm2": {"H*": 4.9, "RhCl2*": 3.5, "Al(CH3)*": 1.5, "Al(CH3)Cl*": 0.69}, "most_limiting_step": "RhCl2* → RhCl* + Cl*, in the dose and purge of H2. Its barrier on the bare face is 0.36 eV. Made ten times faster both ways, it raises the growth a few cycles later from 6e-06 to 7e-05, the most of 23 tried that pile up no residue. Over the last 20 of 200 more cycles the mean growth is 0.00011 with that haste, and 5.6e-06 without."}}, "optB88-vdW": {"outcomes": {"50 to 200 °C": "self-limited growth, off the film's composition", "225 to 425 °C": "unlimited growth, off the film's composition", "450 to 575 °C": "unlimited growth", "600 to 650 °C": "unlimited growth, off the film's composition"}, "°C": [100, 150, 200, 250, 300, 350, 400], "Rh in a cycle": [7.9, 8.1, 7.8, 13, 93, 640, 3200], "Al in a cycle": [0.016, 1.5, 5.1, 24, 220, 1600], "Rh from the precursor alone": [0, 0.48, 8.3, 89, 640, 3200]}, "RPBE": {"outcomes": {"50 to 150 °C": "self-limited growth, off the film's composition", "175 to 650 °C": "unlimited growth, off the film's composition"}, "°C": [100, 150, 200, 250, 300, 350, 400], "Rh in a cycle": [6.5, 8.7, 40, 260, 1300, 4900, 14000], "Al in a cycle": [0, 0, 0, 0.0072, 6.8, 46, 94], "Rh from the precursor alone": [0.064, 2.1, 33, 250, 1300, 4900, 14000]}, "rev-vdW-DF2, if every adsorbate crowds every other": {"50 °C": "no growth of RhAl, with solid AlCl3 favoured", "75 °C": "no growth of RhAl", "150 to 200 °C": "self-limited growth, off the film's composition", "225 to 650 °C": "unlimited growth, off the film's composition"}, "rev-vdW-DF2, if a metal atom can join or leave the film with one halogen, as at a kink": {"50 °C": "no growth of RhAl", "75 to 175 °C": "self-limited growth, off the film's composition", "200 to 225 °C": "unlimited growth", "250 to 500 °C": "unlimited growth, off the film's composition", "525 to 650 °C": "unlimited growth"}}, "one_simulated_cycle": {"about": "The mean of the last 26 of the 100 cycles, which swing, of rev-vdW-DF2's simulation at 200 °C, on each nm². Only the largest amounts are given.", "doses": [{"dose": "RhCl3", "gases_given_off_less_taken_up": {"[RhCl3]2(g)": -3.3, "CH4(g)": 1.4, "Cl2(g)": 1.1, "C2H2(g)": 0.57, "HCl(g)": 0.54, "AlCl3(g)": 0.39, "H2(g)": 0.26}, "left_after_its_purge": {"Cl*": 7.8, "AlCl3*": 2.7, "Rh*": 0.091}, "change_in_solids": {"Rh(s)": 6.5, "RhAl(s)": 0.094}}, {"dose": "Al(CH3)3", "gases_given_off_less_taken_up": {"Al(CH3)3(g)": -19, "H2(g)": 15, "CH4(g)": 12, "Al(CH3)2Cl(g)": 7.8, "Al(CH3)Cl2(g)": 4.0, "C2H2(g)": 3.2, "C2H4(g)": 2.4}, "left_after_its_purge": {"Al(CH3)*": 5.8, "C2*": 4.0, "Rh*": 0.088}, "change_in_solids": {"RhAl(s)": 4.0, "Rh(s)": -4.0}}, {"dose": "H2", "gases_given_off_less_taken_up": {"H2(g)": -9.5, "C2H4(g)": 4.0, "CH4(g)": 3.0}, "left_after_its_purge": {"Al(CH3)*": 2.9, "Al*": 0.39}, "change_in_solids": {"RhAl(s)": 2.6, "Rh(s)": -2.5}}]}, "simulated_window_up_to_400_°C": {"rev-vdW-DF2": "200 °C", "r²SCAN+rVV10": "225 to 275 °C", "optB88-vdW": "none", "RPBE": "none", "agreement": "The functionals disagree on whether there is one.", "rev-vdW-DF2, if every adsorbate crowds every other": "100 to 125 °C", "rev-vdW-DF2, if a metal atom can join or leave the film with one halogen, as at a kink": "none", "solids_within_a_cycle": "At 200 °C, in most or all of the last cycles, rev-vdW-DF2 favours solid C after Al(CH3)3, by 1.50 eV an atom; and C after H2, by 0.15 eV an atom. The model keeps such atoms on top, for another dose to remove, so a real film may be less pure, or that solid.", "self-limited growth, without the window's other conditions": {"rev-vdW-DF2": "75 to 200 °C", "r²SCAN+rVV10": "100 to 275 °C", "optB88-vdW": "50 to 200 °C", "RPBE": "50 to 150 °C"}}}